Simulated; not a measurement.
{"formula": "C14H16CdN2O6", "space_group": "P2_1/c", "property": "band gap under pressure", "method": {"name": "r²SCAN+rVV10, from cells of slightly less and more volume with the shape and atoms relaxed, at 0 K", "program": "dft", "known_error": "In our tests of r²SCAN on nine mostly stiff crystals without moments, the gap's dE/d ln V was on average 1.0 eV from the measured one and its dE/dP 7 meV per GPa, though a soft crystal's error per GPa can be many times that."}, "notes": ["Its molecules, chains or layers are only weakly bound to one another, so the modulus, and any slope per GPa, is rough.", "The remaining notes are on the crystal's structure and ground state.", "The gap in r²SCAN+rVV10 is typically 20 to 30% too narrow, by our tests."], "caution": "Some of these results are doubtful; see the notes after them.", "values": {"gap_slope_with_pressure_meV_per_GPa": -10.8, "gap_slope_with_log_volume_eV": 0.17, "least_direct_gap_slope_with_log_volume_eV": -0.01, "hydrostatic_bulk_modulus_GPa": 15.5}, "structure": {"cell": {"a": 9.311, "b": 8.583, "c": 10.995, "beta": 124.15}, "sites": [["N", "4e", 0.2753, 0.0642, 0.0589], ["H", "4e", 0.023, 0.1495, 0.2214], ["H", "4e", 0.0963, 0.5162, 0.8029], ["H", "4e", 0.1795, 0.0513, 0.6412], ["H", "4e", 0.1687, 0.1709, 0.8582], ["H", "4e", 0.2781, 0.7035, 0.3427], ["H", "4e", 0.2987, 0.0398, 0.5614], ["H", "4e", 0.4015, 0.537, 0.7638], ["H", "4e", 0.4511, 0.2297, 0.415], ["Cd", "2a", 0, 0, 0], ["C", "4e", 0.141, 0.6611, 0.0281], ["C", "4e", 0.2591, 0.5263, 0.1227], ["C", "4e", 0.2885, 0.1477, 0.9632], ["C", "4e", 0.4034, 0.6644, 0.3698], ["C", "4e", 0.4154, 0.5761, 0.2689], ["C", "4e", 0.4197, 0.0305, 0.1899], ["C", "4e", 0.4468, 0.2018, -0.0043], ["O", "4e", 0.1012, 0.0635, 0.2402], ["O", "4e", 0.0961, 0.6698, 0.8966], ["O", "4e", 0.094, 0.7464, 0.5881]], "relaxed_in": "r²SCAN+rVV10", "starting_structure": "a measured one from the Crystallography Open Database"}, "ground_state": {"method": "r²SCAN+rVV10", "program": "dft", "energy_above_hull_meV_per_atom": 144, "band_gap_eV": 3.71, "magnetic_order": "none"}, "notes_on_the_results": {"notes": ["With 2% less and more volume (steps of 0.02 in ln V), and the shape and atoms relaxed, the pressure changes by +0.33 and −0.29 GPa, which is a bulk modulus of 15.5 GPa. Each 1% of volume changes a by 0.31%, b by 0.52% and c by 0.49%, and the angles too.", "The r²SCAN+rVV10 gap changes by −3 meV when squeezed and by +4 meV when stretched, so dE/d ln V is 0.17 eV and dE/dP is −10.8 meV per GPa.", "The least direct gap changes by +1 meV when squeezed and by 0 meV when stretched, so its dE/d ln V is −0.01 eV and its dE/dP is 0.5 meV per GPa.", "A slope of under 1 eV in the volume is within the method's error, so even its sign is unsure."]}, "run_times": {"this_property": ["r²SCAN+rVV10 relaxation in a fixed cell, 7 runs (78 atoms, 60 k-points): from 32 s (1 step) to 2.8 min (9 steps) on 16 vCPUs, summing to 9.8 min.", "r²SCAN+rVV10 single point with band energies, 3 runs (78 atoms): from 15 s to 44 s (both of those: 16 k-points, bands at 44 k-points) on 16 vCPUs, summing to 84 s.", "Together these used 3.0 vCPU-hours."]}}